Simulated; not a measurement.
{"formula": "BaSr2ZnO4", "space_group": "Cmcm", "property": "surface energy and band edges", "of": {"face": "(0 0 1)", "termination": "half a plane of BaZnO, with O at 1.53 Å beneath it as cut"}, "method": {"name": "r²SCAN on a slab, with HSE06 for the band edges that are marked so", "program": "dft", "known_error": "In our tests on ten faces, ionisation energies were on average 0.4 eV off in HSE06 and 0.8 in r²SCAN, and up to 1.1 and 1.7 too low (MgO), and seven faces' affinities 0.3 and 0.4 eV off on average, and up to 0.9 and 1.2; the surface energy is untested."}, "notes": ["The band edges are the crystal's own, and leave out the face's states in the gap.", "The cut leaves half of one plane on each side, and a face that ends in a whole plane can have very different values.", "The cut breaks 13.8 Ba–O (2.82 to 3.34 Å), 4.6 Sr–O (2.60 Å) and 4.6 Zn–O (1.94 Å) bonds per nm², for the two new faces together.", "The slab is bare and stoichiometric. A learned potential (PET-OMat) chose its cut and starting positions, from which r²SCAN relaxed it, with its middle held. A reconstruction may have been missed.", "The remaining notes are on the crystal's structure and ground state.", "The gap in r²SCAN is typically 20 to 30% too narrow, by our tests."], "caution": "Some of these results are doubtful; see the notes after them.", "structure": {"cell": {"a": 3.58, "b": 12.109, "c": 12.345}, "sites": [["Ba", "4c", 0, 0.1059, 0.25], ["Sr", "8f", 0, 0.369, 0.0459], ["Zn", "4c", 0, 0.8335, 0.25], ["O", "4a", 0, 0, 0], ["O", "4c", 0, 0.4218, 0.25], ["O", "8f", 0, 0.2658, 0.6264]], "relaxed_in": "r²SCAN", "starting_structure": "a calculated one from the Alexandria database", "slab": {"atoms": 64, "thickness_A": 24.7, "surface_cell": {"a": 3.58, "b": 12.11, "gamma": 90.0}}}, "values": {"surface_energy_J_per_m2": 0.99, "ionisation_energy_eV": 4.35, "electron_affinity_eV": 1.0, "ionisation_energy_hse06_eV": 4.96, "electron_affinity_hse06_eV": 0.62, "gap_at_face_eV": 2.69, "filled_surface_states_above_valence_top_eV": 0.26, "empty_surface_states_below_conduction_bottom_eV": 0.39, "tensile_surface_stress_averaged_over_directions_N_per_m": 0.2, "outer_atoms_move_out_from_slab_middle_A": {"Zn": -0.14, "O": 0.05, "Ba": -0.48}}, "ground_state": {"method": "r²SCAN", "program": "dft", "energy_above_hull_meV_per_atom": 23, "magnetic_order": "none"}, "notes_on_the_results": {"notes": ["Relaxing forms new Ba–O bonds of 2.55 Å in place of severed ones.", "The lowest of the face's empty states lies only 1.39 eV under the vacuum level, and so may reach well outside the face."]}, "run_times": {"this_property": ["The learned potential PET-OMat, first guess at the structure, which DFT may not use (16 atoms): 14 s on 4 vCPUs (AMD EPYC).", "The learned potential PET-OMat, screening and relaxations of candidate slabs, 3 runs (at most 128 atoms): from 61 s (1 face) to 12 min (13 faces) on 16 vCPUs (AMD EPYC), summing to 16 min.", "r²SCAN relaxation in a fixed cell, 6 runs (cell with vacuum): from 40 s (32 atoms, 10 k-points, 6 steps) to 2.7 min (96 atoms, 4 k-points, 5 steps) on 16 vCPUs, summing to 8.6 min.", "r²SCAN single point, 5 runs (cell with vacuum): from 21 s (64 atoms, 6 k-points) to 65 s (144 atoms, 4 k-points) on 16 vCPUs, summing to 3.0 min.", "r²SCAN single point, 7 runs: from 20 s (16 atoms, 54 k-points) to 87 s (32 atoms, 12 k-points, cell with vacuum) on 4 vCPUs (Intel Xeon), summing to 4.8 min.", "r²SCAN single point with band energies, 3 runs (cell with vacuum): from 72 s (96 atoms, 6 k-points, bands at 14 k-points) to 2.5 min (144 atoms, 4 k-points, bands at 12 k-points) on 16 vCPUs (AMD EPYC), summing to 5.3 min.", "r²SCAN single point with band energies (16 atoms, 24 k-points, bands at 1 k-point): 10 s on 4 vCPUs (Intel Xeon).", "HSE06 single point with band energies (16 atoms, 24 k-points, bands at 1 k-point): 9 s on 16 vCPUs (AMD EPYC).", "HSE06 single point, 3 runs (cell with vacuum): from 39 s (96 atoms, 1 k-point) to 41 s (64 atoms, 2 k-points) on 16 vCPUs (AMD EPYC), summing to 2.0 min.", "Together these used 9.8 vCPU-hours.", "These runs were for 3 cuts of its faces together."]}}